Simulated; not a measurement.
{"formula": "Hf2CrPt9", "space_group": "P4/mmm", "property": "magnetic moments under pressure", "method": {"name": "r²SCAN, from cells of slightly less and more volume with the shape and atoms relaxed, at 0 K", "program": "dft", "known_error": "In our tests of r²SCAN on three strongly magnetic metals, the net moment's fall with pressure was within 12% of the measured one in two of them, but three times too small in YFe₂, and in 29 crystals whose d ln m/d ln V was 1 or more, another meta-GGA found no magnetic order in half, and typically differed by a factor of two in the rest."}, "notes": ["The values leave out spin–orbit coupling.", "The remaining notes are on the crystal's structure and ground state.", "r²SCAN puts the magnetic metals Cr, Fe and Co too low in energy beside many of their compounds, so one that has been made can seem unstable, most of all where that element is among its competing phases.", "r²SCAN can give a metal moments that are too large, or that the real one lacks, and can choose the wrong order."], "caution": "The crystal's structure or ground state is in some doubt; see the notes after the results.", "values": {"log_moment_slope_with_log_volume": 0.54, "hydrostatic_bulk_modulus_GPa": 241}, "structure": {"cell": {"a": 3.977, "c": 11.919}, "sites": [["Hf", "2g", 0, 0, 0.3281], ["Cr", "1a", 0, 0, 0], ["Pt", "1c", 0.5, 0.5, 0], ["Pt", "2e", 0, 0.5, 0.5], ["Pt", "2h", 0.5, 0.5, 0.3325], ["Pt", "4i", 0, 0.5, 0.1645]], "relaxed_in": "r²SCAN", "starting_structure": "a calculated one from the Alexandria database"}, "ground_state": {"method": "r²SCAN", "program": "dft", "energy_above_hull_meV_per_atom": 4, "magnetic_order": "ferromagnetic", "kind_of_order_is_decided_in_this_method": false}, "notes_on_the_results": {"notes": ["With 2% less and more volume (steps of 0.02 in ln V), and the shape and atoms relaxed, in the same magnetic order, the pressure changes by +5.08 and −4.58 GPa, which is a bulk modulus of 241 GPa. Each 1% of volume changes a by 0.34% and c by 0.32%.", "The integral of the spin density's size, which is 0.35 μB per atom, changes by −1.08% when squeezed and by +1.09% when stretched, so d ln m/d ln V is 0.54. The net moment changes by −0.008 and +0.009 μB per formula unit.", "The remaining notes are on the crystal's structure and ground state.", "The magnetic order is undecided, since the lowest states are too close to rank with confidence."]}, "run_times": {"this_property": ["r²SCAN relaxation in a fixed cell, 5 runs (12 atoms, 486 k-points, spin-polarised): from 20 s (2 steps) to 51 s (4 steps) on 16 vCPUs, summing to 2.6 min."]}}